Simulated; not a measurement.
{"formula": "AgInGeTe4", "space_group": "I-4", "property": "point defect", "of": {"defect": "Ag vacancy"}, "method": {"name": "r²SCAN+rVV10 supercell at one k-point, searched from several starting structures in PBEsol, corrected for its size, and set against HSE06's band edges", "program": "VASP 6.6.1, with our DFT code for the band edges and the permittivity, and pydefect 0.10.1 for the correction"}, "notes": ["Charges from +1 to −1 were calculated, in a supercell of 56 atoms whose images lie 12.3 Å apart. There, at one mean-value k-point, away from Γ, VASP relaxed eight defect structures with PBEsol, and then, with r²SCAN+rVV10, the best at each charge that the defect held. A relaxation stops, often at its first step in the second functional, once it is predicted to gain under 4 meV more in the first or 8 meV in the second, and that gain is counted. One that runs out of steps may have up to 50 meV left. The size correction (after Kumagai and Oba) uses a static permittivity of 13.3 to 14.3 by axis.", "The remaining notes are on the crystal's structure and ground state.", "r²SCAN+rVV10 puts Cu's and Ag's filled d levels too high, so such a compound's gap is typically 0.6 to 1.1 eV too narrow, and can close.", "With spin–orbit coupling a gap in r²SCAN+rVV10 is usually too narrow, so it needn't be nearer the real one than the gap without."], "structure": {"cell": {"a": 6.145, "c": 11.901}, "sites": [["Ag", "2a", 0, 0, 0], ["In", "2c", 0, 0.5, 0.25], ["Ge", "2b", 0, 0, 0.5], ["Te", "8g", 0.2054, 0.2677, 0.6329]], "relaxed_in": "r²SCAN+rVV10", "starting_structure": "a guess, made by putting other elements into another crystal's structure, and relaxing or resizing it with learned potentials"}, "values": {"host_band_gap_eV": 1.35, "stable_charges": [0, -1], "transition_levels": [{"charges": "0/-1", "above_valence_band_eV": 0.03, "below_conduction_band_eV": 1.32, "kind": "shallow acceptor"}], "formation_energy_with_fermi_level_at_valence_band_top_eV": {"0": 1.0, "-1": 1.03}, "formation_energy_with_fermi_level_in_mid_gap_eV": 0.36, "growth_for_these_energies": {"favours_the_defect": "most", "chemical_potentials_from_elements_at_0_K_eV": {"Ag": -0.2}, "in_equilibrium_with": ["elemental Te", "solid InGeTe₃ (structure by analogy)"]}, "opposite_growth": {"chemical_potentials_from_elements_at_0_K_eV": {"Ag": -0.07}, "in_equilibrium_with": ["solid Ag₈GeTe₆ (structure by analogy)", "solid AgInTe₂ from the Materials Project", "solid GeTe from Alexandria"], "adds_to_formation_energy_eV": 0.14}}, "ground_state": {"method": "r²SCAN+rVV10", "program": "our DFT code", "energy_above_hull_meV_per_atom": 0, "magnetic_order": "none"}, "notes_on_the_results": {"notes": ["Aligned by the mean electrostatic potential, HSE06's valence-band top lies 0.22 eV below r²SCAN+rVV10's, and its conduction-band bottom 0.20 eV above r²SCAN+rVV10's, whose gap is 0.93 eV with the supercell's settings. These values leave out spin–orbit coupling, which narrows the ground state's gap by 0.24 eV. Unless it is said below, a deep level stays put while those edges move, so its depth changes by that edge's shift.", "The level (0/−1) is shallow: no deeper state of its hole was found by a search that began in PBEsol, and a hydrogen-like model with a calculated band mass of 0.42 free-electron masses binds it by roughly 0.031 eV.", "At a charge of −1, its 4 nearest Te (at first 2.80 Å away) move about 0.15 Å inwards.", "With the Fermi level less than 0.32 eV below the conduction-band bottom its energy is below zero, so it would form until it had pushed the Fermi level back."], "on_the_method": {"known_error": "This sort of defect wasn't checked systematically, but donors' levels deeper than 0.1 eV were 0.4 eV from measured ones on average, and anion vacancies' 0.6 eV; formation energies were 0.5 eV off for Schottky and Frenkel pairs, nearly all in halides, and a like calculation of neutral oxygen vacancies was 0.8 eV off."}}, "run_times": {"this_property": ["Our DFT code, r²SCAN single point, 2 runs (7 atoms): 10 s (4×4×4 k-mesh) and 28 s (200 k-points) on 4 vCPUs (AMD EPYC).", "Our DFT code, r²SCAN single point with band energies, 2 runs (7 atoms, 5×5×5 k-mesh): 14 s (bands at 6 k-points) and 27 s (bands at 87 k-points) on 4 vCPUs (AMD EPYC).", "Our DFT code, HSE06 single point with band energies (7 atoms, 75 k-points, bands at 2 k-points): 72 s on 16 vCPUs (AMD EPYC).", "Our DFT code, HSE06 single point (7 atoms, 75 k-points): 80 s on 16 vCPUs (AMD EPYC).", "Our DFT code, r²SCAN single point with band energies (7 atoms, 75 k-points, bands at 4 k-points): 8 s on 4 vCPUs (AMD EPYC).", "Our DFT code, r²SCAN DFPT Γ-point phonons, permittivity and Born charges with their ground state (7 atoms, 5×5×5 k-mesh, 7×7×7 k-mesh for the density and further k-points of its own for the field's response): 2.8 min on 16 vCPUs (AMD EPYC).", "pydefect, finite-size charge corrections, 7 runs: 2 s each on 4 vCPUs (Intel Xeon), summing to 14 s.", "Its runs, timed or not, include those on the perfect crystal, and any on an element, but not those behind its hull of competing phases."]}}